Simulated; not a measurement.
{"formula": "CuSeO3", "space_group": "P-1", "property": "electronic permittivity and Born charges", "method": {"name": "HSE06 perturbation theory, with the ions held, on the structure from r²SCAN, in its magnetic order", "program": "dft", "known_error": "In our tests of HSE06 on 15 magnetic insulators, beside four in which it gave no value or didn't finish, the electronic permittivity was typically 6% from the measured one, and no crystal's mean error was much over 10%, except in two compounds of Eu, whose values were 20 and 51% too high."}, "notes": ["The indices and the reflectance, at normal incidence, hold well below the gap and above the vibrations, and the polarisability is by Clausius and Mossotti's relation. A single permittivity is a mean over directions, and the single index and the reflectance follow from the mean electronic permittivity. The principal indices are listed lowest first, and the birefringence is their spread.", "Tensors have x along a and y in the plane of a and b, and a Born tensor is that of the atom at its site's listed position, with a row for each direction of the field. An element's sites are numbered in the structure's order.", "The structure's stability wasn't tested in HSE06.", "The remaining notes are on the crystal's structure and ground state.", "r²SCAN can choose the wrong magnetic order, or give one to a crystal that really has none."], "caution": "Some of these results are doubtful; see the notes after them.", "structure": {"cell": {"a": 4.719, "b": 8.833, "c": 10.644, "alpha": 66.4, "beta": 88.34, "gamma": 89.11}, "sites": [["Cu", "1a", 0, 0, 0], ["Cu", "1b", 0, 0, 0.5], ["Cu", "2i", 0.032, 0.6462, 0.3367], ["Cu", "2i", 0.4718, 0.9863, 0.2575], ["Se", "2i", 0.022, 0.7594, 0.8315], ["Se", "2i", 0.4203, 0.3032, 0.8774], ["Se", "2i", 0.4535, 0.2728, 0.4763], ["O", "2i", 0.0627, 0.1915, 0.3337], ["O", "2i", 0.1243, 0.0681, 0.1471], ["O", "2i", 0.2047, 0.3999, 0.4948], ["O", "2i", 0.2266, 0.7003, 0.1585], ["O", "2i", 0.2836, 0.4385, 0.7282], ["O", "2i", 0.2971, 0.081, 0.5749], ["O", "2i", 0.3142, 0.773, 0.3858], ["O", "2i", 0.311, 0.116, 0.877], ["O", "2i", 0.3708, 0.7973, 0.8312]], "relaxed_in": "r²SCAN", "starting_structure": "a measured one from the Crystallography Open Database"}, "values": {"electronic_permittivity": 3.56, "refractive_index": 1.89, "principal_refractive_indices": [1.798, 1.879, 1.977], "birefringence": 0.179, "reflectance_below_the_gap": 0.094, "electronic_polarisability_Å3_per_formula_unit": 7.44, "electronic_permittivity_tensor": [[3.84, 0.15, 0.11], [0.15, 3.27, 0], [0.11, 0, 3.56]], "born_charges_e": [{"site": "Cu1", "mean": 2.17, "tensor": [[2.07, 0.34, -0.13], [0.73, 1.68, 0.1], [-0.28, 0.23, 2.76]]}, {"site": "Cu2", "mean": 1.89, "tensor": [[1.88, 0.33, 0.24], [0.72, 1.64, 0.55], [0.13, -0.22, 2.16]]}, {"site": "Cu3", "mean": 2.2, "tensor": [[2.8, 0.52, -0.48], [0.05, 1.72, 0.08], [0.14, 0.21, 2.07]]}, {"site": "Cu4", "mean": 1.97, "tensor": [[2.06, 0.03, 0.2], [-0.21, 1.69, -0.22], [0.11, -0.21, 2.16]]}, {"site": "Se1", "mean": 2.79, "tensor": [[3.22, -0.46, 0.29], [-0.08, 2.4, 0.78], [0.2, 0.92, 2.74]]}, {"site": "Se2", "mean": 2.68, "tensor": [[3.3, 0.31, 0.7], [-0.05, 2.21, -0.59], [0.26, -0.8, 2.54]]}, {"site": "Se3", "mean": 2.91, "tensor": [[3.08, -0.08, 0.46], [-0.03, 3.23, -0.44], [0.54, -0.18, 2.43]]}, {"site": "O1", "mean": -1.69, "tensor": [[-1.2, -0.01, -0.56], [-0.26, -1.01, -0.84], [-0.39, -0.03, -2.85]]}, {"site": "O2", "mean": -1.71, "tensor": [[-1.73, 0.78, -0.4], [0.32, -1.9, -0.21], [-0.01, -0.9, -1.5]]}, {"site": "O3", "mean": -1.61, "tensor": [[-1.79, 0.72, 0.56], [1.02, -1.86, -0.12], [-0.05, 0.24, -1.17]]}, {"site": "O4", "mean": -1.66, "tensor": [[-2.71, 0.35, 0.64], [0.05, -0.85, 0.01], [0.23, -0.02, -1.44]]}, {"site": "O5", "mean": -1.63, "tensor": [[-1.66, -0.19, -0.85], [0.11, -1.25, 0.73], [-0.51, 0.27, -1.97]]}, {"site": "O6", "mean": -1.54, "tensor": [[-1.46, -0.46, -0.05], [-0.8, -1.77, 0.43], [-0.35, -0.03, -1.4]]}, {"site": "O7", "mean": -1.58, "tensor": [[-1.86, -0.39, -1.02], [-0.27, -1.22, 0.02], [-0.41, -0.01, -1.66]]}, {"site": "O8", "mean": -1.61, "tensor": [[-1.51, -0.67, 0.21], [-0.3, -1.98, -0.04], [0.5, 0.5, -1.33]]}, {"site": "O9", "mean": -1.56, "tensor": [[-2.5, -0.77, 0.25], [-0.29, -1.09, 0.09], [-0.19, 0.04, -1.1]]}]}, "ground_state": {"method": "r²SCAN", "program": "dft", "energy_above_hull_meV_per_atom": 0, "magnetic_order": "antiferromagnetic"}, "notes_on_the_results": {"notes": ["Where the gap without exact exchange is narrow or closed, as it is here, HSE06's electronic permittivity can be far off.", "The remaining notes are on the crystal's structure and ground state.", "Without a U, the gap in r²SCAN of a compound with moments on an open d shell can be several times too narrow."]}, "run_times": {"this_property": ["HSE06 single point (60 atoms, 12 k-points, spin-polarised): 5.6 min on 16 vCPUs (Intel Xeon).", "HSE06 DFPT permittivity and Born charges with their ground state (60 atoms, 12 k-points, further k-points of its own for the field's response, spin-polarised): 66 min on 32 vCPUs (Intel Xeon).", "Together these used 37 vCPU-hours."]}}